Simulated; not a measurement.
{"formula": "Nb2O5", "space_group": "C2/c", "property": "lattice thermal conductivity", "of": {"temperature_K": 600}, "method": {"name": "the phonons' Boltzmann equation with three-phonon, four-phonon and isotope scattering, and wave-like tunnelling between branches, on forces from r²SCAN", "program": "The DFT code, phono3py 4.13 and FourPhonon 1.3, with our own scripts for the force constants", "known_error": "In our test of r²SCAN near 300 K on 7 crystals with such strongly damped phonons, it was typically a factor of 1.4 from the measured value, and mostly too low."}, "notes": ["The conductivity is a mean over directions, for the perfect lattice as it is at 0 K, whether or not that survives to this temperature.", "The force constants were fitted to the forces in 100 randomly displaced supercells, with Born charges found by perturbation theory with r²SCAN.", "The strongest bonds set the cubic forces' share, which says little of a loosely held atom.", "The carriers' medians are weighted by the heat that each mode carries, and that of the free path needn't be the product of the other two. These medians follow whichever modes still carry the heat, so more scattering can raise them.", "Branches are counted from the lowest at each wavevector.", "The phonons' mesh has 594 wavevectors, and a listed mode's share of the heat is that of all its equivalent wavevectors together. The modes nearest Γ also stand for the longer waves that the mesh misses, so their shares, and those of the lowest frequencies, depend on the mesh.", "Tunnelling between branches is in the conductivity, and is left out of the shares of the heat and of the medians. Tunnelling isn't calculated again for any figure in grains, with one isotope or without four-phonon scattering.", "The grains' walls are taken to scatter every phonon.", "Wavevectors q are in the reciprocal axes of the conventional cell.", "The remaining notes are on the crystal's structure and ground state.", "In a wide-gap oxide of Ti, V, Nb, Ta, Mo or W, the gap in r²SCAN is typically 0 to 15% below the measured edge of absorption, by our tests."], "caution": "Some of these results are doubtful; see the notes after them.", "values": {"conductivity_W_per_m_K": 3.8, "conductivity_by_axis_W_per_m_K": {"a": 3.7, "b": 3.8, "c": 4.3}, "principal_conductivities_W_per_m_K": [3.1, 3.8, 4.6], "isotopically_pure_conductivity_W_per_m_K": 3.8, "conductivity_in_100_nm_grains_W_per_m_K": 3.3, "lattice_thermal_diffusivity_mm2_per_s": 1.2, "isochoric_heat_capacity_MJ_per_m3_K": 3.14, "heat_carriers": {"median_free_path_nm": 11, "median_speed_km_per_s": 3.2, "median_lifetime_ps": 3.4, "percent_of_heat_capacity_that_carries_half_the_heat": 1.0}, "frequency_below_which_heat_is_carried_cm-1": {"50%": 75, "90%": 392}, "percent_of_heat_by_frequency_cm-1": {"0 to 100": 63, "100 to 200": 17, "200 to 300": 7, "300 to 400": 3, "400 to 500": 1, "500 to 600": 2, "600 to 700": 2, "over 700": 5}, "percent_of_heat_by_branch": {"1": 25, "2": 22, "3": 23, "4": 4, "5": 3, "6": 2, "7 to 42": 22}, "modes_that_carry_the_most_heat": [{"branch": 3, "at": "q = (0, 1/11, 0)", "equivalent_wavevectors": 2, "frequency_cm-1": 38, "speed_km_per_s": 6.1, "lifetime_ps": 19, "percent_of_heat": 2.8}, {"branch": 3, "at": "q = (0, 0, 1/9)", "equivalent_wavevectors": 2, "frequency_cm-1": 40, "speed_km_per_s": 6.0, "lifetime_ps": 14, "percent_of_heat": 2.3}, {"branch": 3, "at": "q = (1/3, 0, −1/9)", "equivalent_wavevectors": 2, "frequency_cm-1": 73, "speed_km_per_s": 7.2, "lifetime_ps": 7.6, "percent_of_heat": 2.2}, {"branch": 2, "at": "q = (1/3, 1/11, 0)", "equivalent_wavevectors": 4, "frequency_cm-1": 41, "speed_km_per_s": 4.0, "lifetime_ps": 14, "percent_of_heat": 2.0}, {"branch": 2, "at": "q = (0, 1/11, 1/9)", "equivalent_wavevectors": 4, "frequency_cm-1": 29, "speed_km_per_s": 3.1, "lifetime_ps": 24, "percent_of_heat": 1.9}, {"branch": 1, "at": "q = (0, 1/11, 1/9)", "equivalent_wavevectors": 4, "frequency_cm-1": 28, "speed_km_per_s": 3.3, "lifetime_ps": 21, "percent_of_heat": 1.8}, {"branch": 3, "at": "q = (1/3, 1/11, 0)", "equivalent_wavevectors": 4, "frequency_cm-1": 69, "speed_km_per_s": 6.1, "lifetime_ps": 5.0, "percent_of_heat": 1.7}, {"branch": 3, "at": "q = (1/3, 0, 0)", "equivalent_wavevectors": 2, "frequency_cm-1": 62, "speed_km_per_s": 6.8, "lifetime_ps": 6.0, "percent_of_heat": 1.7}], "heat_capacity_weighted_anharmonic_linewidth_percent_of_frequency": 4.8, "cubic_forces_at_classical_thermal_displacements_percent_of_harmonic": 20, "four_phonon_percent_of_heat_carrying_phonons_scattering": 10, "tunnelling_percent_of_conductivity": 22}, "structure": {"cell": {"a": 12.795, "b": 4.893, "c": 5.578, "beta": 104.56}, "sites": [["Nb", "8f", 0.1403, 0.2423, 0.251], ["O", "4e", 0, 0.1057, 0.25], ["O", "8f", 0.1099, 0.4453, 0.9733], ["O", "8f", 0.2055, 0.07, 0.628]], "relaxed_in": "r²SCAN", "starting_structure": "a measured one from the Crystallography Open Database"}, "ground_state": {"method": "r²SCAN", "program": "dft", "energy_above_hull_meV_per_atom": 0, "magnetic_order": "none"}, "notes_on_the_results": {"notes": ["The direction of the lowest principal value lies 26° from the normal to b and c.", "The conductivity would be 9% higher without four-phonon scattering, and unchanged in the relaxation-time approximation.", "Our own correction for the longest sound waves, which phono3py's mesh samples poorly, gives 10% of the conductivity.", "At 600 K its phonons are strongly damped. Heat then also shifts their frequencies, which is left out, and can change the value by a third or more.", "A separate calculation of its harmonic spectrum, by frozen waves, found no imaginary mode at its own wavevectors."]}, "run_times": {"this_property": ["Drawing of randomly displaced supercells: 2 s on 4 vCPUs (AMD EPYC).", "r²SCAN single point, 56 runs: from 7 s (42 atoms, 18 k-points) to 32 s (56 atoms, 2×2×2 k-mesh) on 16 vCPUs, summing to 16 min.", "r²SCAN single point, 48 runs: from 11 s (42 atoms, 2×2×2 k-mesh) to 1.7 min (70 atoms, 4 k-points) on 4 vCPUs, summing to 19 min.", "r²SCAN DFPT permittivity and Born charges with their ground state (14 atoms, 60 k-points, 96-point k-mesh for the field's response in a reduced basis): 71 s on 16 vCPUs (AMD EPYC).", "phono3py and FourPhonon, phonon Boltzmann transport with three-phonon scattering and randomly sampled four-phonon processes, after a fit of force constants to given forces (14 atoms, 594 three-phonon q-points): 6.8 min on 16 vCPUs (AMD EPYC).", "Together these used 7.5 vCPU-hours."]}}